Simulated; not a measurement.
{"formula": "Na4Dy3ErSe8", "space_group": "R-3m", "property": "effective masses", "method": {"name": "r²SCAN+rVV10 without spin–orbit coupling or phonons, as the bare bands' conductivity masses, averaged over each edge's carriers at 300 K", "program": "Our DFT code and BoltzTraP2 26.3.1", "known_error": "We have no test with 4f electrons in the core, and in our tests against HSE06 with spin–orbit coupling, r²SCAN's mean masses were 8% off for the electrons of 12 semiconductors and 13% off for the holes of nine, which were mostly too light."}, "notes": ["A carrier's mass is the harmonic mean over directions.", "The distance to the next band is the least at one k-point, among the states within 0.1 eV of the edge.", "Real 4f levels, which are left out, can lie within the gap, and then take the place of a band edge.", "Spin–orbit coupling splits a degenerate valence top, and can make the holes' density-of-states mass lighter.", "The calculated cell is nearly 4 copies of a smaller one. That folds the bands, so the next band can be the same one, brought from another wavevector.", "The remaining notes are on the crystal's structure and ground state.", "Dy and Er are calculated as trivalent, with their 4f electrons held in the core, so those moments and levels are left out. Their PAW files are pslibrary's, regenerated with an added f projector that was set by agreement with VASP.", "The gap in r²SCAN+rVV10 is usually too narrow, but the 4f levels that are left out, above all Pr's and Tb's, can really lie inside a wide gap, and make the real one narrower still."], "structure": {"cell": {"a": 8.186, "c": 20.59}, "sites": [["Na", "3a", 0, 0, 0], ["Na", "9e", 0.5, 0, 0], ["Dy", "9d", 0.5, 0, 0.5], ["Er", "3b", 0, 0, 0.5], ["Se", "6c", 0, 0, 0.2444], ["Se", "18h", 0.1657, 0.8343, 0.5773]], "relaxed_in": "r²SCAN+rVV10", "starting_structure": "a calculated one from the Alexandria database"}, "values": {"electron_mass_mₑ": 0.52, "electron_masses_by_direction_mₑ": {"in the ab plane": 0.47, "along c": 0.69}, "electron_density_of_states_mass_mₑ": 1.1, "effective_density_of_conduction_states_at_300_K_per_cm3": 2.9e+19, "distance_to_the_next_conduction_band_eV": 0.01, "hole_mass_mₑ": 0.74, "hole_masses_by_direction_mₑ": {"in the ab plane": 0.54, "along c": 2.8}, "hole_density_of_states_mass_mₑ": 1.4, "effective_density_of_valence_states_at_300_K_per_cm3": 4.4e+19, "distance_to_the_next_valence_band_eV": 0.0}, "ground_state": {"method": "r²SCAN+rVV10", "program": "our DFT code", "energy_above_hull_meV_per_atom": 0, "magnetic_order_without_4f_moments": "none"}, "notes_on_the_results": {"notes": ["Two bands meet at the valence top, to within 5 meV."]}, "run_times": {"this_property": ["Our DFT code, r²SCAN+rVV10 single point with band energies (16 atoms, 3×3×3 k-mesh, bands at 19 k-points): 35 s on 4 vCPUs (Intel Xeon).", "Our DFT code, r²SCAN+rVV10 single point with band energies, 5 runs (16 atoms, 3×3×3 k-mesh): from 18 s (bands at 114 k-points) to 52 s (bands at 320 k-points) on 16 vCPUs (Intel Xeon), summing to 3.1 min.", "BoltzTraP2, band interpolation and Boltzmann transport (16 atoms, 6 bands, 613 irreducible k-points): 13 s on 4 vCPUs (AMD EPYC).", "Together these used 53 vCPU-minutes."]}}